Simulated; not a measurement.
{"material": "amorphous Mg₄₉Si₄₅Ti₆ oxynitride with 29% N", "family": "silicate, aluminate and oxynitride glasses", "design": {"Al": 0, "Mg": 49, "Sr": 0, "La": 0, "Y": 0, "Sc": 0, "Ta": 0, "Ti": 6, "nitrogen": 29}, "nominal_atomic_percent": {"Mg": 21.13, "Si": 19.41, "Ti": 2.59, "O": 40.38, "N": 16.49}, "method": "A learned potential (a NEP fitted to r²SCAN) cooled 16 melts of about 400 atoms from 3909 K at 7 K/ps in LAMMPS. Anions were kept from pairing in the melts, and any percentage of N in the name is of the anions. The densities and neighbours are the potential's, at 300 K, over the 16 that stayed amorphous. The mean coordination counts the anions around a cation, which lie within 2.7 Å of Mg, 2.1 Å of Si and 2.55 Å of Ti, or 0.1 Å more for nitrogen. The neighbours are counted in the same way. The rest are means over small cells, which the potential quenched faster. r²SCAN in the DFT code relaxed the atoms without spin, in a cell whose volume the potential had set, and HSE06 was run on the result. A gap lies between a cell's highest filled and lowest empty levels at Γ, so tail and defect states count. The formation energy is from the elements' crystals and O₂ and N₂ molecules, with no correction. The quench is many orders of magnitude faster than any real melt's, and the glass has no hydrogen or pores, so a deposited film may be denser or lighter. This composition may crystallise, unmix or lose nitrogen when it is really melted.", "check_against_measurements": {"summary": "This method's density was compared with 56 measurements on bulk silicate, aluminate and oxynitride glasses, of which 23 were new after the potential's last refit. It was 4% low on average and 11% low at worst, in the only glass with Ta, and a change between two glasses was off by 3.7% (root mean square). Only one glass had Ti, and every one with nitrogen also had Mg, Sr, Sc, Y or La. The number density is the same quantity over the known mean mass, so it has the same errors. No deposited film was compared, and nor was any gap, formation energy or coordination number.", "properties": {"density": {"bar": "met", "least_change_taken_as_resolved": "8%"}, "number density": {"bar": "met", "least_change_taken_as_resolved": "8%"}}}, "density_g_per_cm3": {"mean": 2.849, "standard_error": 0.007}, "atoms_per_nm3": {"mean": 83.299, "standard_error": 0.198}, "mean_coordination": {"mean": 4.46, "standard_error": 0.01}, "formation_energy_ev_per_atom": {"mean": -2.366, "standard_error": 0.013}, "r2scan_gap_ev": {"mean": 2.889, "standard_error": 0.176}, "hse06_gap_ev": {"mean": 4.0, "standard_error": 0.182}, "each_glass_density_g_per_cm3": [2.835, 2.841, 2.841, 2.883, 2.853, 2.859, 2.787, 2.852, 2.88, 2.854, 2.898, 2.834, 2.839, 2.813, 2.839, 2.877], "neighbours": {"Mg": {"O": {"number": 3.749, "distance_angstrom": 2.094}, "N": {"number": 1.08, "distance_angstrom": 2.218}}, "Si": {"O": {"number": 2.343, "distance_angstrom": 1.654}, "N": {"number": 1.659, "distance_angstrom": 1.721}}, "Ti": {"O": {"number": 2.675, "distance_angstrom": 1.978}, "N": {"number": 2.199, "distance_angstrom": 2.001}}}, "small_cells": {"asked": 6, "relaxed": 6, "with_hse06": 6, "whose_relaxation_ended_early": 0, "with_crystalline_order": 0}, "run_times": ["a learned potential's quench at 7 K/ps in LAMMPS, 4 melts to a run, 4 runs (399 to 401 atoms): 4,492 to 4,605 s each on 4 vCPUs (AMD EPYC).", "a learned potential's quench of 6 small cells in LAMMPS (83 atoms): 228 s on 4 vCPUs (AMD EPYC).", "r²SCAN relaxation, 6 runs (77 to 83 atoms): 37 to 129 s each on 16 vCPUs (Intel Xeon).", "r²SCAN single point, 6 runs (77 to 83 atoms): 8 to 28 s each on 16 vCPUs (Intel Xeon).", "HSE06 single point, 6 runs (77 to 83 atoms): 22 to 36 s each on 16 vCPUs (Intel Xeon)."]}